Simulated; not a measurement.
{"formula": "TiPd3Zn", "space_group": "C2/c", "property": "Bader charges", "method": {"name": "r²SCAN, with Bader's analysis of the density", "program": "our DFT code", "known_error": "In our tests on over 100 crystals, our DFT code's and VASP's mean charges of an element differed by 0.01 e in the median, and by about 0.3 e at most, in perchlorates, where our DFT code's match a calculation with all the electrons."}, "notes": ["Sites are numbered by element in the order of the structure's list, and are given only where an element's atoms differ by 0.05 e or more.", "A Bader charge is not an oxidation state: in a salt it's usually smaller, and in an alloy it also counts how the atoms share the space.", "Our own script averages the atoms' charges, and gives any maximum of the density on a bond between two like atoms of a non-metal or metalloid to those atoms.", "Electrons between the atoms, as in an electride, count as an atom's unless the density has a maximum there."], "values": {"mean_charges_e": {"Ti": 1.53, "Pd": -0.61, "Zn": 0.31}, "charges_of_unlike_sites_e": {"Pd1": -0.49, "Pd2": -0.78, "Pd3": -0.58}, "mean_basin_volumes_Å3": {"Ti": 9.6, "Pd": 17.2, "Zn": 12.0}}, "structure": {"cell": {"a": 4.577, "b": 14.386, "c": 4.569, "beta": 103.05}, "sites": [["Ti", "4e", 0, 0.1461, 0.25], ["Pd", "4e", 0, 0.5565, 0.25], ["Pd", "4e", 0, 0.7494, 0.25], ["Pd", "4e", 0, 0.9435, 0.25], ["Zn", "4e", 0, 0.354, 0.25]], "relaxed_in": "r²SCAN", "starting_structure": "a calculated one from the Alexandria database"}, "ground_state": {"method": "r²SCAN", "program": "our DFT code", "energy_above_hull_meV_per_atom": 47, "magnetic_order": "none"}, "run_times": {"this_property": ["Our DFT code, r²SCAN single point with Bader charges (10 atoms, 675 k-points): 49 s on 16 vCPUs (Intel Xeon)."]}}